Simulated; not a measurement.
{"defect": "interstitial O", "place": "4.9 Å into the β-Ga₂O₃ from interface 2, β-Ga₂O₃(-201) over amorphous SiO₂", "stack": "amorphous SiO₂ on β-Ga₂O₃(-201)", "series": ["interstitial O in a stack of amorphous SiO₂ on β-Ga₂O₃(-201), by its depth at interface 2, β-Ga₂O₃(-201) over amorphous SiO₂"], "model": "The clean cell has 249 atoms and is 10.6 × 10.6 Å in the plane. It repeats 14 Å of β-Ga₂O₃ and 13 Å of amorphous SiO₂, with no vacuum. The periodic stack has 14 Å of β-Ga₂O₃(-201), at its own lattice, and 13 Å of amorphous SiO₂, with two abrupt interfaces and no hydrogen. The glass was melted and quenched between the crystal's faces, with springs to keep the crystal whole, on the learned potential NEP89, and then annealed on the learned potential PET-MAD, while a restraint kept the layers from polarising along the normal. This one was chosen from 8 that r²SCAN relaxed, by their energies, gaps, built-in fields and odd coordinations. r²SCAN aged it by keeping whichever of 210 local disturbances lowered it, and relaxed its atoms and its period. In r²SCAN its highest filled orbital is a tail state, mostly on one O atom. It is one model of many possible local structures. In HSE06 the clean stack has filled states on O up to 0.4 eV over the crystal's valence edge, which can take a hole from a defect.", "method": "Plane-wave PAW DFT in our DFT code, with waves that fade out about a cutoff of 510 eV and end at 561, the one k-point (¼, ¼, ¼) and 0.01 eV of Gaussian smearing. The meta-GGA r²SCAN and the screened hybrid HSE06 each relaxed all the atoms, at a fixed lattice. The learned potential PET-MAD, which knows no charge, relaxed 78 starts near this site and proposed 26 forms. Rough neutral single points, and then the relaxed states' orbitals, suggested which charges could be stable with the Fermi level between about -0.3 and 4.4 eV on HSE06's scale below. No charge past ±4 was tried, nor past ±2 in a cell that differs from the clean one only by an O atom or an added H. r²SCAN relaxed the likeliest forms, and some that were built by rule, with the charge 0, −1 or −2. In each charge that it held, it also relaxed any new form among the lowest two that another learned potential found from those forms and 32 or more distortions. That search had two rounds, whose starts and forms are counted together, repeats included. The second had more and other distortions, and handed up to twice as many forms to r²SCAN. HSE06 relaxed the lowest of them and further starts, with the charge 0, −1 or −2. Each charge's lowest state was then solved again, in every functional, with a free spin and a search for lower electronic states. A charge counts only if it stays at the defect. Its periodic images are removed by this study's own solution of Komsa and Pasquarello's model, with a Gaussian charge and a fitted dipole between layers of calculated permittivity, lined up at the far atoms. As a check, HSE06 relaxed each state again in a cell of twice the area, without that search. A layer's band edges are calculated apart, in the same functional on a k-mesh, and lined up by the potential at its inner atoms. They are the bulk material's, and lack a thin layer's confinement, though a monolayer's are those of the lone sheet. A crystal's have r²SCAN's shift from spin–orbit coupling, which nothing else has, and a glass's lie in the tails of its bands. No energy has vibrations or temperature.", "known_errors": "Against 10 measured levels of dangling bonds at Si and SiC under SiO₂, HSE06 was 0.58 eV off on average (28% of the gap). That failed our check, as it did no better between like cases than predicting no change. On Si its +1/0 levels were on average 0.31 eV too low (28%), and its 0/−1 levels 0.13 eV too high (12%). On SiC those of a C adatom over a second-layer C, which may not be the measured centre, were 2.01 eV too high (62%). Against 46 measured levels of main-group defects in bulk crystals, placed in the middle of such stacks' channels, HSE06 gave a value for 43, and was 0.13 eV off on average (7% of the gap). That missed our marks, but beat predicting no change between like cases. Against 24 measured levels of transition metals placed likewise, HSE06 was 0.18 eV off on average (13% of the gap). That passed our check. Against 9 measured levels in insulators, which are less surely assigned, HSE06 gave a value for 7, and was 0.54 eV off on average (8% of the insulator's calculated gap), mostly too low. That missed our marks, but beat predicting no change between like cases. Against 36 measured valence offsets at insulators, HSE06 was 0.73 eV off on average (36% of their size), mostly too low. That missed our marks, but beat predicting no change between like cases. HSE06's isotropic hyperfine couplings were a median of 22% from 9 measured ones. That missed our marks, but beat predicting no change between like cases. This stack's HSE06 barrier for holes from β-Ga₂O₃ into amorphous SiO₂, as a mean over its interfaces, is 0.39 eV (39%) under the median of 3 laboratories' measurements, which span 0.8 eV. A 4×4 k-mesh moved r²SCAN's formation energies of seven defects by up to 0.03 eV (about 1%) in a stack on Si that is 12 Å wide, and a Si vacancy's by 0.18 eV (about 5%) in one of 11 Å. The search for forms had one round unless the method says two, and it can miss a lower one, above all in a glass. After one round, a harder search put some charge over 0.1 eV lower in r²SCAN in 18 of 70 random defects, by 0.55 eV on average (19% of those formation energies) and up to 1.3. After two, a third round did so in 8 of 50 others, by 0.47 eV on average (23% of those formation energies) and up to 1.0. A state with fewer than two unpaired electrons had our DFT code's light search for lower electronic states, and its standard one lowered none of 180 such states. In 139 defects, VASP's r²SCAN levels on the same structures differed by 0.02 eV on average (0.8% of the first layer's HSE06 gap).", "notes": ["A cell of twice the area moves HSE06's energy of charge −2 by +0.19 eV, so the values aren't converged to better than that."], "conventions": "Edges, levels and orbitals count from each functional's own valence edge of β-Ga₂O₃, where that layer comes nearest to the defect. A formation energy has the Fermi level there, and exchanges atoms with O₂ molecules. Atoms keep their numbers in the clean stack. The near atoms' places count from the defect's centre, with z across the layers. Each is at its periodic image nearest that, so a bond may cross the cell's edge. An IAO charge is an atom's charge in our DFT code's intrinsic atomic orbitals. A distortion includes any shift of whole layers against each other, which so small a cell can exaggerate.", "band_edges_eV": {"HSE06": {"β-Ga₂O₃": {"valence": 0.0, "conduction": 4.19}, "amorphous SiO₂": {"valence": -0.4, "conduction": 7.07}}, "HISS": {"β-Ga₂O₃": {"valence": 0.0, "conduction": 5.35}, "amorphous SiO₂": {"valence": -0.41, "conduction": 8.14}}, "TASK": {"β-Ga₂O₃": {"valence": 0.0, "conduction": 4.22}, "amorphous SiO₂": {"valence": -0.46, "conduction": 8.04}}, "r²SCAN": {"β-Ga₂O₃": {"valence": 0.0, "conduction": 3.02}, "amorphous SiO₂": {"valence": -0.37, "conduction": 5.99}}, "G₀W₀ from HSE06, in the bulk crystal, on HSE06's scale, with no like correction to the defect's levels": {"known_error": "G₀W₀'s edges aren't shown to be better than the hybrids'. It has no vertex terms or vibrations, its gap of Si is 1.41 eV, or 26% over the 1.12 measured at room temperature, and a start from r²SCAN made seven crystals' gaps 6 to 15% narrower.", "β-Ga₂O₃": {"valence": -1.09, "conduction": 4.38}}}, "lowest held charges as the Fermi level rises through the gap of β-Ga₂O₃": {"HSE06": ["0", "−2"], "HISS": ["0", "−2"], "TASK": ["0", "−2"], "r²SCAN": ["0", "−2"]}, "charge_transition_levels": [{"charges": "0/−1", "eV": {"HSE06": 2.99, "HISS": 3.67, "TASK": 2.07, "r²SCAN": 1.91}, "against β-Ga₂O₃": {"in the gap": ["HSE06", "HISS", "TASK", "r²SCAN"]}, "in_HSE06": {"both_charges_can_be_the_lowest": false, "mass_weighted_distortion_angstrom_root_u": 4.6, "note": "The two charges differ in their bonds, so the distortion and any relaxation energy include that rebonding, which may have a barrier.", "from the edges of β-Ga₂O₃, eV": {"over_valence": 2.99, "under_conduction": 1.2}, "from the edges of amorphous SiO₂, eV": {"over_valence": 3.39, "under_conduction": 4.08}, "at the fixed atoms of charge −1": {"vertical_level_eV": 0.47, "relaxation_energy_eV": 2.52}, "eV in a cell of twice the area": 3.02}}, {"charges": "0/−2", "eV": {"HSE06": 2.7, "HISS": 3.39, "TASK": 1.9, "r²SCAN": 1.76}, "against β-Ga₂O₃": {"in the gap": ["HSE06", "HISS", "TASK", "r²SCAN"]}, "in_HSE06": {"both_charges_can_be_the_lowest": true, "mass_weighted_distortion_angstrom_root_u": 8.6, "note": "The two charges differ in their bonds, so the distortion and any relaxation energy include that rebonding, which may have a barrier.", "from the edges of β-Ga₂O₃, eV": {"over_valence": 2.7, "under_conduction": 1.49}, "from the edges of amorphous SiO₂, eV": {"over_valence": 3.1, "under_conduction": 4.37}, "eV in a cell of twice the area": 2.79}}, {"charges": "−1/−2", "eV": {"HSE06": 2.41, "HISS": 3.11, "TASK": 1.73, "r²SCAN": 1.61}, "against β-Ga₂O₃": {"in the gap": ["HSE06", "HISS", "TASK", "r²SCAN"]}, "in_HSE06": {"both_charges_can_be_the_lowest": false, "mass_weighted_distortion_angstrom_root_u": 7.0, "note": "The two charges differ in their bonds, so the distortion and any relaxation energy include that rebonding, which may have a barrier.", "from the edges of β-Ga₂O₃, eV": {"over_valence": 2.41, "under_conduction": 1.78}, "from the edges of amorphous SiO₂, eV": {"over_valence": 2.81, "under_conduction": 4.66}, "at the fixed atoms of charge −1": {"vertical_level_eV": 4.98, "relaxation_energy_eV": 2.56}, "at the fixed atoms of charge −2": {"vertical_level_eV": 0.6, "relaxation_energy_eV": 1.81}, "eV in a cell of twice the area": 2.57}}], "U = E(q+1) + E(q−1) − 2E(q), in eV, by q": {"−1": {"HSE06": -0.58, "HISS": -0.56, "TASK": -0.33, "r²SCAN": -0.3}}, "charge_states": [{"charge": "0", "formation_energy_eV": {"HSE06": 1.68, "HISS": 1.72, "r²SCAN": 1.47}, "in_HSE06": {"net_spin_moment_mu_B": 0, "atoms": [{"atom": "O250", "bonds_angstrom": {"O74": 1.447, "Ga21": 2.014, "Ga17": 2.101}, "bond_angles_degrees": [72.9, 121.1, 155.8], "iao_charge": -0.4}], "new_bonds_angstrom": {"Ga17–O250": 2.1, "Ga21–O250": 2.01, "O74–O250": 1.45}, "largest_move_of_a_host_atom_angstrom": {"within 5 Å": 0.33, "beyond": 0.12}, "included_correction_for_periodic_images_eV": -0.01, "near_atoms_angstrom": {"O250": [0.0, 0.0, 0.0], "O74": [0.38, 0.02, 1.4], "Ga21": [1.61, -1.19, 0.2], "Ga17": [-1.95, 0.51, -0.6], "O105": [-1.09, -0.48, -2.11], "O101": [1.24, 1.64, -1.77], "O119": [1.81, -1.17, -1.64], "Ga27": [-1.28, -0.52, 2.36], "O63": [-2.34, 0.72, 1.23], "Ga18": [0.07, 2.7, -0.77], "Ga11": [0.74, 0.03, -2.74], "O76": [-1.79, -2.02, 1.17], "O92": [-1.61, 2.18, -1.27], "Ga26": [1.04, 1.72, 2.24], "O68": [-0.12, 2.83, 1.13], "O86": [1.08, -2.76, 0.95], "Ga22": [-0.61, -3.18, 0.35]}}, "change of HSE06's formation energy in a cell of twice the area, eV": 0.01, "higher_forms_without_the_electronic_search": {"r²SCAN": [{"eV_higher": 0.2, "net_spin_moment_mu_B": 0, "new_bonds_angstrom": {"Ga17–O250": 2.12, "Ga27–O250": 1.97, "O74–O250": 1.46}, "broken_bonds_angstrom": {"Ga27–O74": 2.87}}, {"eV_higher": 0.27, "net_spin_moment_mu_B": 0, "new_bonds_angstrom": {"Ga17–O74": 2.16, "Ga21–O250": 1.84, "Ga26–O250": 1.9, "Ga27–O250": 2.02, "O74–O76": 1.46}, "broken_bonds_angstrom": {"Ga21–O74": 2.9, "Ga26–O74": 4.14, "Ga27–O76": 2.82}}, {"eV_higher": 0.92, "net_spin_moment_mu_B": 0, "new_bonds_angstrom": {"Ga17–O250": 1.83, "Ga27–O250": 1.95, "O63–O250": 1.43}, "broken_bonds_angstrom": {"Ga17–O63": 2.38, "Ga27–O63": 2.75}}, {"eV_higher": 0.97, "net_spin_moment_mu_B": 0, "new_bonds_angstrom": {"Ga18–O250": 1.91, "Ga33–O250": 2.01, "O68–O250": 1.43}, "broken_bonds_angstrom": {"Ga18–O68": 2.49, "Ga33–O68": 2.76}}]}}, {"charge": "−1", "formation_energy_eV": {"HSE06": 4.67, "HISS": 5.4, "r²SCAN": 3.38}, "in_HSE06": {"net_spin_moment_mu_B": 1, "atoms": [{"atom": "O250", "bonds_angstrom": {"Ga17": 1.887, "Ga21": 2.034}, "bond_angles_degrees": [172.1], "iao_charge": -0.52}], "new_bonds_angstrom": {"Ga17–O250": 1.89, "Ga21–O250": 2.03}, "largest_move_of_a_host_atom_angstrom": {"within 5 Å": 0.56, "beyond": 0.12}, "hirshfeld_spins": {"O250": 0.67, "O74": 0.2}, "hyperfine_couplings_MHz": [{"atom": "O250", "isotope": "O-17", "isotropic": -55.2, "principal_values": [-295.4, 64.4, 65.3]}, {"atom": "O74", "isotope": "O-17", "isotropic": -67.5, "principal_values": [-144.2, -29.4, -28.8]}, {"atom": "O105", "isotope": "O-17", "isotropic": -62.2, "principal_values": [-97.7, -44.5, -44.4]}, {"atom": "O90", "isotope": "O-17", "isotropic": -8.2, "principal_values": [-12.5, -6.1, -6.0]}], "localised_orbitals": [{"eV": 0.78, "spin": "up", "filling": 1.0, "share_on_the_near_atoms": 0.73, "largest_shares": {"O74": 0.29, "O250": 0.27, "O105": 0.15, "O90": 0.06}}, {"eV": 4.6, "spin": "down", "filling": 0.0, "share_on_the_near_atoms": 0.9, "largest_shares": {"O250": 0.59, "O74": 0.18, "O105": 0.09}}], "included_correction_for_periodic_images_eV": 0.04, "near_atoms_angstrom": {"O250": [-0.3, -0.26, -0.31], "O74": [0.58, -0.02, 1.59], "Ga21": [1.48, -1.06, 0.29], "Ga17": [-1.99, 0.52, -0.61], "Ga27": [-1.17, -0.51, 2.26], "O105": [-1.14, -0.55, -2.31], "O119": [1.8, -1.15, -1.6], "O101": [1.22, 1.63, -1.73], "O63": [-2.34, 0.74, 1.24], "Ga11": [0.68, 0.03, -2.69], "Ga18": [0.04, 2.7, -0.75], "O76": [-1.78, -2.05, 1.19], "Ga26": [1.08, 1.67, 2.24], "O92": [-1.62, 2.19, -1.29], "O68": [-0.1, 2.83, 1.14], "O86": [1.09, -2.76, 0.92], "Ga22": [-0.6, -3.17, 0.33]}}, "change of HSE06's formation energy in a cell of twice the area, eV": 0.03}, {"charge": "−2", "formation_energy_eV": {"HSE06": 7.08, "HISS": 8.51, "r²SCAN": 4.99}, "in_HSE06": {"net_spin_moment_mu_B": 0, "atoms": [{"atom": "O250", "bonds_angstrom": {"Ga17": 1.935, "Ga11": 2.009, "Ga21": 2.036, "Ga18": 2.213}, "bond_angles_degrees": [87.3, 88.3, 93.9, 99.4, 132.5, 138.5], "iao_charge": -0.79}, {"atom": "Ga11", "bonds_angstrom": {"O101": 1.885, "O119": 1.911, "O148": 1.987, "O105": 1.988, "O250": 2.009}, "iao_charge": 1.14, "iao_charge_in_the_clean_stack": 1.12}, {"atom": "O122", "bonds_angstrom": {"Si172": 1.616, "Ga6": 1.922}, "bond_angles_degrees": [110.3], "iao_charge": -0.87, "iao_charge_in_the_clean_stack": -0.84}, {"atom": "O126", "bonds_angstrom": {"Si153": 1.631, "Ga15": 2.072, "Ga10": 2.075}, "bond_angles_degrees": [101.9, 117.4, 120.8], "iao_charge": -0.82, "iao_charge_in_the_clean_stack": -0.8}], "new_bonds_angstrom": {"Ga11–O250": 2.01, "Ga17–O250": 1.94, "Ga18–O250": 2.21, "Ga21–O250": 2.04, "Ga36–O74": 2.13}, "broken_bonds_angstrom": {"Ga11–O122": 2.86, "Ga11–O126": 2.42}, "largest_move_of_a_host_atom_angstrom": {"within 5 Å": 0.91, "beyond": 0.21}, "localised_orbitals": [{"eV": 0.97, "spin": "both", "filling": 1.0, "share_on_the_near_atoms": 0.68, "largest_shares": {"O250": 0.32, "O74": 0.16, "O105": 0.09}}], "included_correction_for_periodic_images_eV": 0.14, "near_atoms_angstrom": {"O250": [0.02, 0.41, -0.36], "Ga21": [1.4, -0.92, 0.33], "O74": [0.66, -0.18, 1.9], "Ga17": [-1.89, 0.52, -0.6], "Ga11": [0.58, 0.19, -2.28], "O105": [-1.25, -0.59, -2.17], "O119": [1.75, -1.14, -1.57], "Ga27": [-1.18, -0.51, 2.33], "Ga18": [0.09, 2.6, -0.67], "O63": [-2.29, 0.73, 1.26], "O76": [-1.75, -2.0, 1.15], "O101": [1.35, 1.85, -1.82], "Ga26": [1.09, 1.66, 2.28], "O86": [1.08, -2.7, 0.92], "O92": [-1.63, 2.24, -1.27], "O68": [-0.1, 2.83, 1.23], "Ga22": [-0.58, -3.19, 0.35], "O148": [-0.23, 0.97, -3.92], "Ga6": [1.36, -2.97, -2.4], "O126": [2.54, 0.42, -3.67], "O122": [0.61, -2.13, -3.96], "Ga10": [3.69, -0.86, -2.51], "Ga15": [2.88, 2.25, -2.76], "Si153": [2.65, 0.25, -5.29], "Si172": [1.47, -2.5, -5.27]}}, "change of HSE06's formation energy in a cell of twice the area, eV": 0.19, "higher_forms_without_the_electronic_search": {"r²SCAN": [{"eV_higher": 0.43, "net_spin_moment_mu_B": 0, "new_bonds_angstrom": {"Ga17–O250": 1.84, "Ga21–O250": 1.93, "Ga27–O250": 2.07, "Ga36–O74": 2.03}}]}}], "to_add_to_HSE06's_formation_energies_eV": {"with O from β-Ga₂O₃ that is in equilibrium with the element Ga": 3.27}, "agreement_of_the_functionals": {"formation_energies_of_one_sign": "3 of 3"}, "run_times": ["r²SCAN relaxation in our DFT code (249 atoms): 51 s on 16 vCPUs (AMD EPYC).", "search of the defect's forms with the learned potential PET-MAD, 2 runs (250 atoms): 250 to 407 s each on 16 vCPUs (AMD EPYC).", "r²SCAN single point with a search for lower states in our DFT code (249 atoms): 101 s on 16 vCPUs (AMD EPYC).", "r²SCAN rough single points on the proposed forms in our DFT code, 5 runs (250 atoms): 37 to 195 s each on 16 vCPUs (AMD EPYC 9755, Intel Xeon 6975P-C).", "r²SCAN relaxation in our DFT code, 16 runs (249 to 250 atoms): 11 to 18 s each on one H100.", "relaxations with a learned potential, and not DFT, 6 runs (250 atoms): 7 to 17 s each on one shared H100.", "r²SCAN single point with a search for lower states in our DFT code, 3 runs (250 atoms): 11 to 14 s each on one H100.", "HSE06 relaxation in our DFT code (249 atoms): 293 s on 16 vCPUs (AMD EPYC).", "HSE06 single point with a search for lower states in our DFT code (249 atoms): 37 s on one H200.", "HSE06 relaxation in our DFT code, 6 runs (250 to 499 atoms): 15 to 85 s each on one H100.", "HSE06 single point with a search for lower states in our DFT code, 6 runs (250 atoms): 35 to 82 s each on one H100.", "HISS single point with a search for lower states in our DFT code, 4 runs (249 to 250 atoms): 50 to 61 s each on one H100.", "TASK single point with a search for lower states in our DFT code, 3 runs (250 atoms): 12 to 14 s each on one H100.", "TASK single point with a search for lower states in our DFT code (249 atoms): 143 s on 16 vCPUs (AMD EPYC).", "HSE06 relaxation in our DFT code (498 atoms): 26 s on one H200."]}